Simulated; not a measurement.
{"what": "The least recoil energy that knocks HfF off a surface, as in sputtering and in the ion step of plasma atomic layer etching", "surface": "a rearranged form of bare monoclinic HfO₂(001), then modified (O replaced by 2 F: 3 in the cell, or 2.8 per nm²)", "kick": "It's given to the group HfF, led by its Hf, with ligands that it shared with its neighbours, along the outward normal. All its atoms get the same velocity, whereas a real collision usually hits one. Of a recoil of the Hf alone, only 90% would be the motion of the group as a whole, so its threshold could be quite different.", "series": "Other records change the material, its ending, the modifier, its coverage, the kicked atoms or the angle.", "method": "Born–Oppenheimer molecular dynamics in plane-wave PAW DFT, with r²SCAN in VASP, a cutoff of 400 eV and no dipole correction. It has Γ alone, Gaussian smearing of 0.08 eV, whose free energy it follows, and the PAW files F, Hf_pv and O.", "search": "The kicked atoms are given one common velocity, and the rest start still, at 0 K. Velocity Verlet moves them on VASP's forces, with no thermostat and a time step that keeps each move under about 0.1 Å. As bonds stretch, the electrons are solved again from spin-polarised starts, and a lower state is taken. A trial near the threshold then goes back to about where that state became the lower. The energy that it still gains is added to the outward motion of the kicked atoms and their ligands. A trial ends once the leading atom has turned back, or has come clear, with whatever it carries, by 2.5 Å more than the covalent radii's sum and at least 4 Å, or by 0.8 Å less once it's over the whole slab and pulled by under 0.2 eV/Å. One that does neither in 1.6 ps or 700 steps, or that nears the slab's next image, counts as not leaving. One that is clear counts as leaving if it has energy to spare. That is its kinetic energy along the normal, less the binding that remains and the numerical drift of the total energy, of which a hot molecule, or one with atoms that weren't kicked, is charged only its rise's share. The binding comes from the slab and the fragment calculated apart, each neutral and as it stands. Kicks are tried until one that takes it off and one that doesn't lie within 6%. That assumes that a stronger kick never does less, which can fail where the atom runs into others or can take them with it. Where that seemed likely, a weaker kick was tried too.", "limits": "This is one site and one direction, and counts only the first flight. What leaves is taken to be neutral, and the electrons stay in their lowest state that was found. Their total spin is free to change, which a real flight may be too quick for, and would then cost more. There are no vibrations, which would spread the threshold, and no spin–orbit coupling, which would lower it for a heavy open-shell atom. It isn't the ion energy at which sputtering begins, since an ion passes on only part of its energy, and that has to be turned outwards.", "check_against_measurements": "Three thresholds in r²SCAN were checked against electron-beam damage. A threshold's largest part is the energy to free an atom, which was checked by 24 elements' cohesive energies, without zero-point or spin–orbit terms. In r²SCAN those are a mean of 0.36 eV (6%) off, and the differences between elements 0.51 eV (25%), of which 94% have the right sign. The three thresholds meet the marks that were set beforehand, and those differences miss theirs, of 20%. Neither check has a surface of this sort, so it's unchecked.", "slab": "Hf₃₂F₆O₆₁, over 106 Å². The slab was cut from the bulk crystal, with 4 trilayers, of which the lowest is held. Its back is bare and relaxed. All that, and any count in its name, describes the surface as it was first made. A further search with nothing added, on learned potentials and then in DFT, found a rearranged form, which is the start here. Its energy against the first, in eV a cell, is -0.35 in r²SCAN+rVV10, -0.07 in RPBE and -0.15 in rev-vdW-DF2. Back bonds broken: 2 Hf–O. New ones: 2 Hf–O. A real surface needn't have this form. The modified layer is the lowest, in r²SCAN+rVV10 in our DFT code, of those that learned potentials proposed after 6,574 trial structures. A plasma leaves a layer that is less ordered, and often thicker. Its lattice is r²SCAN+rVV10's, from our DFT code. Its free atoms were relaxed in r²SCAN in VASP, to a largest force of 0.03 eV/Å.", "threshold_in_r²SCAN": {"eV": 20.7, "between_eV": [20.2, 21.16], "found": "as the middle of those two kicks, to within 2.3%", "the_Hf_leaves_just_above_it_as": "HfF₂O"}, "the_kicked_atoms": {"about": "In r²SCAN, before the kick. Bonds are judged by distance, up to 1.25 times the covalent radii's sum, but none is counted between a compound's cations, and only one for an H on a non-metal. Bader's charges scatter by about 0.1 e between like atoms.", "kicked_mass_Da": 197.5, "depth_of_the_Hf_under_the_highest_atom_Å": 1.21, "bonds_to_the_rest_Å": {"Hf–O": [1.95, 2.02, 2.04, 2.43], "Hf–F": [2.13], "F–Hf": [2.19]}, "bonds_within_the_group_Å": {"Hf–F": [2.03]}, "Bader_charges_e": {"the_kicked_Hf": 2.64, "the_whole_group": 1.91, "mean_of_the_atoms_that_hold_it": {"F": -0.74, "Hf": 2.63, "O": -1.3}}, "the_slab's_gap_on_these_k_points_eV": 4.29}, "frozen_removal_energy": {"about": "The energy to take the kicked atoms far away with every atom frozen, theirs and the slab's, as single points on the r²SCAN structure. The slab and the free atoms are each neutral, and each the lowest that a few starting spins led to. The other methods start from r²SCAN's electronic states, and only rVV10 has long-range dispersion. Nothing relaxes, so it's more than a desorption energy.", "eV": {"r²SCAN": 20.22, "r²SCAN+rVV10": 20.62, "PBEsol": 20.16, "RPBE": 17.74, "HSE06": 19.91}, "the_methods": "agree that it costs energy", "spread_eV": 2.88, "spread_%_of_r²SCAN's": 14.2, "moments_in_r²SCAN_μB": {"free HfF": 1, "the slab that is left": 3.0}}, "trials_in_r²SCAN": [{"kick_eV": 17.17, "outcome": "the Hf turned back", "after_fs": 328, "steps_calculated": 125, "highest_rise_of_the_group's_centre_Å": 3.17, "drift_of_the_total_energy_%_of_the_kick": 4.4}, {"kick_eV": 18.41, "outcome": "the Hf turned back", "after_fs": 289, "steps_calculated": 116, "highest_rise_of_the_group's_centre_Å": 3.51, "drift_of_the_total_energy_%_of_the_kick": 3.7}, {"kick_eV": 20.2, "outcome": "the Hf turned back", "after_fs": 306, "steps_calculated": 127, "highest_rise_of_the_group's_centre_Å": 4.38, "drift_of_the_total_energy_%_of_the_kick": 3.7}, {"kick_eV": 21.16, "outcome": "HfF₂O leaves", "after_fs": 245, "steps_calculated": 105, "highest_rise_of_the_group's_centre_Å": 5.58, "kinetic_energy_along_the_normal_eV": 2.12, "binding_that_remains_eV": 0.06, "spare_eV": 1.78, "drift_of_the_total_energy_%_of_the_kick": 2.3}, {"kick_eV": 22.16, "outcome": "HfF₂O leaves", "after_fs": 164, "steps_calculated": 75, "highest_rise_of_the_group's_centre_Å": 4.78, "kinetic_energy_along_the_normal_eV": 5.72, "binding_that_remains_eV": 0.23, "spare_eV": 5.22, "drift_of_the_total_energy_%_of_the_kick": 1.7}, {"kick_eV": 28.61, "outcome": "HfF₂O leaves", "after_fs": 121, "steps_calculated": 65, "highest_rise_of_the_group's_centre_Å": 4.81, "kinetic_energy_along_the_normal_eV": 13.51, "binding_that_remains_eV": 0.26, "spare_eV": 13.0, "drift_of_the_total_energy_%_of_the_kick": 1.1}], "the_slowest_flight_that_left": {"about": "In r²SCAN, after the kick of 21.16 eV. The rise, the kinetic energy and the pull are along the normal, for the centre of mass of the kicked atoms with any ligands that hung on them, less any that have broken away. Their moment is that within the PAW spheres, which hold only part of it.", "columns": ["fs", "rise_Å", "kinetic_energy_eV", "the_cell's_potential_energy_eV", "pull_back_eV_per_Å", "moment_μB"], "rows": [[13.07, 0.58, 18.91, 1.97, 5.68, 0.0], [23.72, 1.02, 16.35, 3.54, 5.86, 0.0], [37.65, 1.55, 13.08, 5.84, 6.5, 0.0], [52.64, 2.05, 9.84, 8.49, 6.1, 0.0], [69.54, 2.54, 7.15, 11.1, 5.31, 0.0], [90.71, 3.04, 4.66, 11.87, 3.48, 0.0], [115.41, 3.55, 4.26, 12.83, 2.35, 0.0], [140.88, 4.01, 2.54, 13.47, 2.6, 0.0], [175.97, 4.52, 2.22, 15.43, -1.27, 0.0], [207.69, 5.01, 2.28, 14.26, 0.89, 0.0], [242.48, 5.53, 2.29, 15.37, 1.25, 0.0]], "hardest_pull_eV_per_Å": 6.62, "at_a_rise_of_Å": 1.79, "as_HfF₂O_comes_clear": {"angle_from_the_normal_deg": 19, "kinetic_energy_of_its_sideways_motion_eV": 0.25, "kinetic_energy_of_its_rotation_and_vibration_eV": 1.19, "kinetic_energy_of_the_slab_eV": 2.69, "largest_move_of_an_atom_of_the_slab_Å": 2.96}}, "tests_of_the_method": {"The frozen removal energy in r²SCAN on a shifted 2×2 mesh": {"eV": 20.26, "difference_eV": 0.03, "difference_%": 0.2}}, "structure": {"about": "In Å, with atoms counted from 0.", "cell": [[10.179, 0.0, 0.0], [0.0, 10.368, 0.0], [0.0, 0.0, 24.3]], "symbols": ["O", "O", "O", "O", "O", "O", "O", "O", "Hf", "Hf", "Hf", "Hf", "Hf", "Hf", "Hf", "Hf", "O", "O", "O", "O", "O", "O", "O", "O", "O", "O", "O", "O", "O", "O", "O", "O", "Hf", "Hf", "Hf", "Hf", "Hf", "Hf", "Hf", "Hf", "O", "O", "O", "O", "O", "O", "O", "O", "O", "O", "O", "O", "O", "O", "O", "O", "Hf", "Hf", "Hf", "Hf", "Hf", "Hf", "Hf", "Hf", "O", "O", "O", "O", "O", "O", "O", "O", "O", "O", "O", "O", "O", "O", "O", "O", "Hf", "Hf", "Hf", "Hf", "Hf", "Hf", "Hf", "Hf", "O", "O", "O", "O", "O", "F", "F", "F", "F", "F", "F"], "positions": [[4.043, 3.686, 2.0], [4.043, 8.87, 2.0], [9.132, 3.686, 2.0], [9.132, 8.87, 2.0], [1.29, 1.035, 2.263], [1.29, 6.219, 2.263], [6.38, 1.035, 2.263], [6.38, 6.219, 2.263], [2.806, 4.949, 2.895], [2.806, 10.134, 2.895], [7.896, 4.949, 2.895], [7.896, 10.134, 2.895], [0.106, 2.399, 3.099], [0.106, 7.583, 3.099], [5.196, 2.399, 3.099], [5.196, 7.583, 3.099], [1.55, 3.67, 3.667], [1.55, 8.854, 3.667], [6.64, 3.67, 3.667], [6.64, 8.854, 3.667], [3.633, 1.3, 3.998], [3.633, 6.484, 3.998], [8.723, 1.3, 3.998], [8.723, 6.484, 3.998], [3.922, 3.98, 4.571], [3.919, 9.162, 4.598], [9.011, 3.973, 4.572], [9.004, 9.167, 4.589], [0.858, 1.609, 5.004], [0.865, 6.796, 4.997], [5.956, 1.596, 4.998], [5.953, 6.794, 4.992], [2.48, 2.8, 5.444], [2.47, 7.995, 5.472], [7.568, 2.8, 5.456], [7.552, 8.001, 5.463], [4.751, 0.227, 5.837], [4.735, 5.424, 5.813], [9.837, 0.228, 5.833], [9.847, 5.403, 5.808], [1.25, 4.173, 6.265], [1.256, 9.386, 6.274], [6.324, 4.18, 6.26], [6.314, 9.351, 6.318], [3.186, 1.298, 6.721], [3.178, 6.478, 6.717], [8.261, 1.28, 6.735], [8.275, 6.474, 6.705], [3.61, 3.836, 7.13], [3.599, 9.015, 7.208], [8.699, 3.809, 7.133], [8.666, 9.007, 7.163], [0.421, 0.959, 7.707], [0.431, 6.138, 7.67], [5.534, 1.0, 7.685], [5.538, 6.192, 7.672], [2.061, 4.928, 8.062], [2.059, 10.131, 8.095], [7.171, 4.951, 8.026], [7.162, 10.159, 8.098], [4.323, 2.42, 8.459], [4.367, 7.578, 8.529], [9.438, 2.397, 8.518], [9.387, 7.54, 8.455], [0.86, 3.558, 8.929], [0.811, 8.739, 8.86], [5.936, 3.608, 8.928], [5.892, 8.858, 9.018], [2.799, 1.319, 9.335], [2.792, 6.438, 9.348], [7.851, 1.314, 9.408], [7.887, 6.405, 9.314], [3.196, 3.929, 9.715], [3.11, 9.131, 9.837], [8.277, 3.929, 9.685], [8.29, 9.108, 9.763], [5.195, 1.651, 10.363], [5.134, 6.819, 10.4], [0.054, 1.635, 10.429], [0.016, 6.756, 10.346], [1.746, 2.743, 10.797], [1.554, 7.977, 10.733], [6.806, 2.83, 10.67], [6.614, 8.168, 10.946], [3.943, 0.253, 10.998], [3.735, 5.514, 11.017], [9.116, 0.056, 11.06], [8.782, 5.496, 11.005], [0.499, 9.396, 11.595], [5.261, 9.372, 11.746], [2.634, 1.362, 11.917], [2.648, 6.848, 11.924], [7.62, 6.73, 11.901], [7.772, 3.993, 12.113], [7.874, -1.0, 12.27], [7.799, 1.484, 11.93], [5.369, 4.207, 11.479], [2.698, 4.075, 12.148], [10.438, 4.198, 11.503]], "held_atoms": [0, 1, 2, 3, 4, 5, 6, 7, 8, 9, 10, 11, 12, 13, 14, 15, 16, 17, 18, 19, 20, 21, 22, 23], "kicked_atoms": [86, 94], "direction_of_the_kick": [0, 0, 1], "moves_of_over_0.2_Å_by_the_end_of_the_trial_at_21.16_eV": {"O 30": [-0.13, 0.14, 0.1], "Hf 36": [-0.16, 0.11, 0.01], "O 41": [-0.14, -0.09, 0.18], "O 49": [-0.08, 0.08, 0.23], "O 51": [-0.22, -0.01, 0.28], "O 53": [0.11, 0.25, 0.02], "Hf 59": [-0.15, 0.15, 0.05], "Hf 61": [0.21, 0.17, 0.33], "O 65": [-0.13, 0.17, 0.38], "O 66": [-0.15, 0.18, 0.01], "O 67": [0.08, 0.19, 0.34], "O 69": [0.0, 0.2, 0.13], "O 70": [-0.23, 0.11, -0.01], "O 71": [0.2, 0.11, 0.08], "O 73": [-0.17, 0.21, 0.27], "O 75": [-0.61, 0.32, 2.87], "O 77": [-0.02, 0.01, 0.21], "Hf 81": [0.17, -0.3, 0.04], "Hf 82": [-0.17, 0.05, -0.19], "Hf 83": [-0.12, 0.16, 1.02], "Hf 84": [0.04, 0.03, 0.23], "Hf 86": [0.34, -0.66, 5.53], "O 88": [-0.63, -0.68, 3.74], "O 89": [-0.53, -0.03, 0.65], "O 91": [0.04, -0.07, 0.22], "O 92": [-0.02, -0.2, 0.17], "F 93": [-0.08, -0.26, -0.08], "F 94": [1.76, -0.75, 6.0], "F 95": [0.94, -0.15, 4.09]}}, "run_times": ["r²SCAN relaxation in VASP (99 atoms): 1,192 s on 16 vCPUs (AMD EPYC).", "single point in VASP (r²SCAN), 7 runs (95 to 99 atoms): 135 to 2,105 s each on 16 vCPUs (AMD EPYC, Intel Xeon).", "single points of a free atom or molecule in VASP, in several spin states (r²SCAN), 4 runs (2 to 4 atoms): 137 to 173 s each on 16 vCPUs (AMD EPYC, Intel Xeon).", "a leg of a r²SCAN trajectory in VASP, 18 runs (99 atoms): 288 to 4,965 s each on 16 vCPUs (AMD EPYC).", "single points in VASP (r²SCAN, r²SCAN+rVV10, PBEsol, RPBE), 2 runs (97 to 99 atoms): 202 to 847 s each on 16 vCPUs (AMD EPYC, Intel Xeon).", "single points of a free atom or molecule in VASP, in several spin states (r²SCAN, r²SCAN+rVV10, PBEsol, RPBE) (2 atoms): 148 s on 16 vCPUs (AMD EPYC).", "r²SCAN single point in VASP, with Bader's charges by critic2 (99 atoms): 159 s on 16 vCPUs (Intel Xeon).", "single points in VASP (r²SCAN, HSE06), 2 runs (97 to 99 atoms): 865 to 4,128 s each on 16 vCPUs (Intel Xeon).", "single points of a free atom or molecule in VASP, in several spin states (r²SCAN, HSE06) (2 atoms): 231 s on 16 vCPUs (AMD EPYC)."]}